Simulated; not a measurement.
{"subject": "Segregation of Ge to the coincidence interface of Rh(111) with N-terminated TiN(111)", "series": ["Guests at the coincidence interface of Rh(111) with N-terminated TiN(111), in which the guest changes", "Ge at the interfaces of Rh (fcc), in which the other material or the faces that meet changes"], "method": "Plane-wave PAW r²SCAN in our DFT code, at a cutoff of 510 eV, with no spin–orbit coupling, zero-point energy or entropy. The periodic cell has 187 sites and one guest for every 1.00 nm² of the interface, 10.7 Å from its images. Its size is fixed, and its second interface, whose atoms are held, is 12.7 Å away across the Rh. The learned potential PET-MAD proposed forms at the interface from 27 starts. r²SCAN relaxed 7 of those forms, mostly the likeliest to be lowest. The perfect crystal, in a cell of 108 sites, was searched likewise. The starts had the guest both on sites and in holes, and an atom that it replaces goes to the perfect crystal. A guest beside a vacancy wasn't tried, and a large one may lie lower there. Nor was it tried on the sites of the TiN or inside that, where it may lie lower. Relaxations ran to 0.015 eV/Å, looser than the program's default, on 4 k-points with a Gaussian smearing of 0.25 eV. Each energy is a single point on 25 k-points, at a smearing of 0.15 eV, with a search for lower electronic states, extrapolated to no smearing. In those the program solves a few k-points and interpolates to the rest, which isn't its default, and the search's trials take a coarser mesh. The other cells' meshes are about as dense. The other methods are such single points on r²SCAN's lowest structures, scaled to their own volume of Rh: PBEsol (480 eV, lengths × 0.9943) and RPBE (480 eV, lengths × 1.0142). Neighbours are an element's atoms up to 1.25 times as far as its nearest. A segregation energy is a form's energy less that of the guest's lowest form in the perfect crystal, so a negative one means that the interface binds it. Whether the guest would dissolve or precipitate isn't tested.", "known_errors": "In our tests on 6 cases at interfaces, twice the area moved the lowest segregation energy by 0.04 eV on average (8% of the mean size, and at most 0.11 eV), and the change in the work of separation by 0.07 eV on average (8% of the mean size, and at most 0.18 eV). Harder searches on other potentials found a form over 0.05 eV lower, in the bulk or at the interface, in none of 20 random cases, and on the faces in 4 of 20. None of those tests had a compound wire or SiO2. ", "lab_check": "Too few measurements could be compared to pass or fail our segregation energies at interfaces. Against the only one, a loosely measured enthalpy at Al's interface with Al₂O₃, r²SCAN bound the guest too weakly, by 57% of the measured size.", "clean_interface": {"method": "r²SCAN", "surface_cells_of_wire_and_partner": [16, 13], "angle_between_their_shortest_lattice_vectors_deg": 13.9, "wire_strain_percent": 0, "partner_principal_strains_percent": [-0.4, -0.4], "wire_thickness_A": 12.7, "partner_thickness_A": 8.9, "wire_atoms_in_a_full_layer": 16, "wire_atoms_added_at_the_interface": 0, "wires_outer_layers": [{"atoms": 16, "spacing_from_the_partners_first_layer_A": 1.83}], "pairs_across_the_interface": {"Rh-N": {"shortest_A": 1.98, "within_2.56_A": {"pairs_per_nm2": 19.0, "mean_A": 2.12}}, "Rh-Ti": {"shortest_A": 2.86, "within_3.62_A": {"pairs_per_nm2": 33.0, "mean_A": 3.22}}}, "work_of_separation_J_m2": 2.13, "work_of_parting_one_layer_within_the_wire_J_m2": 4.41, "found_by": "learned potentials' searches over translations and the number of the wire's atoms, with the lowest forms relaxed in r²SCAN. The orientation and termination were chosen, and the interface was kept sharp."}, "in_the_perfect_crystal": [{"form": "in place of Rh", "r²SCAN": {"site_without_the_guest": {"neighbours": "12 Rh at a mean 2.69 Å", "Voronoi_volume_A3": 13.7}, "guest_to_neighbours_A": {"Rh": [2.68, 2.68, 2.68, 2.68, 2.68, 2.68, 2.68, 2.68, 2.68, 2.68, 2.68, 2.69]}, "guest_Voronoi_volume_A3": 13.7, "largest_move_of_the_host_A": 0.01, "guest_Bader_charge_e": 0.46}}], "at_the_interface": [{"form": "in place of Rh, 3.1 Å from the plane", "such_places_per_nm2": 1.0, "r²SCAN": {"site_without_the_guest": {"neighbours": "12 Rh at a mean 2.68 Å", "Voronoi_volume_A3": 13.6}, "guest_to_neighbours_A": {"Rh": [2.64, 2.64, 2.64, 2.65, 2.65, 2.65, 2.71, 2.71, 2.71, 2.72, 2.72, 2.72]}, "guest_Voronoi_volume_A3": 13.6, "largest_move_of_the_host_A": 0.01, "guest_Bader_charge_e": 0.5, "segregation_energy_eV": -0.23}}, {"form": "in place of Rh, 3.1 Å from the plane", "such_places_per_nm2": 3.0, "r²SCAN": {"site_without_the_guest": {"neighbours": "12 Rh at a mean 2.69 Å", "Voronoi_volume_A3": 13.7}, "guest_to_neighbours_A": {"Rh": [2.58, 2.65, 2.65, 2.67, 2.68, 2.68, 2.7, 2.71, 2.71, 2.72, 2.72, 2.72]}, "guest_Voronoi_volume_A3": 13.7, "largest_move_of_the_host_A": 0.03, "guest_Bader_charge_e": 0.46, "segregation_energy_eV": -0.14}}, {"form": "in place of Rh, 3.1 Å from the plane", "such_places_per_nm2": 3.0, "r²SCAN": {"site_without_the_guest": {"neighbours": "12 Rh at a mean 2.68 Å", "Voronoi_volume_A3": 13.7}, "guest_to_neighbours_A": {"Rh": [2.6, 2.61, 2.65, 2.66, 2.67, 2.67, 2.71, 2.71, 2.71, 2.72, 2.72, 2.73]}, "guest_Voronoi_volume_A3": 13.6, "largest_move_of_the_host_A": 0.11, "guest_Bader_charge_e": 0.49, "segregation_energy_eV": -0.13}}, {"form": "in place of Rh, 3.1 Å from the plane", "such_places_per_nm2": 3.0, "r²SCAN": {"site_without_the_guest": {"neighbours": "12 Rh at a mean 2.68 Å", "Voronoi_volume_A3": 13.6}, "guest_to_neighbours_A": {"Rh": [2.63, 2.63, 2.66, 2.67, 2.68, 2.69, 2.69, 2.69, 2.7, 2.7, 2.7, 2.73]}, "guest_Voronoi_volume_A3": 13.6, "largest_move_of_the_host_A": 0.03, "guest_Bader_charge_e": 0.45, "segregation_energy_eV": -0.12}}, {"form": "in place of Rh, 3.1 Å from the plane (the roomiest site)", "such_places_per_nm2": 3.0, "r²SCAN": {"site_without_the_guest": {"neighbours": "12 Rh at a mean 2.69 Å", "Voronoi_volume_A3": 13.8}, "guest_to_neighbours_A": {"Rh": [2.58, 2.66, 2.66, 2.68, 2.69, 2.69, 2.7, 2.71, 2.72, 2.73, 2.73, 2.73]}, "guest_Voronoi_volume_A3": 13.8, "largest_move_of_the_host_A": 0.03, "guest_Bader_charge_e": 0.46, "segregation_energy_eV": -0.12}}, {"form": "in place of Rh, 0.9 Å from the plane (the tightest site)", "such_places_per_nm2": 3.0, "r²SCAN": {"site_without_the_guest": {"neighbours": "2 N at a mean 2.25 Å, 9 Rh at a mean 2.70 Å and 1 Ti at a mean 2.87 Å", "Voronoi_volume_A3": 12.8}, "guest_off_that_site_A": 0.45, "guest_to_neighbours_A": {"Rh": [2.41, 2.43, 2.45, 2.47, 2.49, 2.69, 2.72, 2.81, 2.88], "N": [2.71, 2.75]}, "guest_Voronoi_volume_A3": 13.1, "largest_move_of_the_host_A": 0.26, "guest_Bader_charge_e": 0.63, "segregation_energy_eV": -0.03}}], "lowest_form": {"segregation_energy_eV": {"r²SCAN": -0.23, "PBEsol": -0.18, "RPBE": -0.19}, "agreement": "The methods agree on the sign. In r²SCAN, PBEsol and RPBE the interface binds the guest. They span 0.05 eV, or 22% of the largest.", "second_code": "On the same structures and the relaxations' k-points, VASP's r²SCAN differs from our DFT code's by -0.003 eV, or 1.3% of the value."}, "cohesion": {"method": "The cell is parted between its two materials by 13 Å of vacuum, with a dipole correction, and relaxed. The change in the work of separation is the guest's energy on the faces less that in its lowest form at the interface (Rice and Wang's measure), so a positive one strengthens it and a negative one embrittles it. This is ideal brittle parting, with no plasticity, and it matters only as far as the guest gathers there. r²SCAN relaxed 4 of the potential's forms on the faces. The two materials stay joined at the cell's second interface.", "lab_check": "This sort missed its lab check, of the sign of a guest's effect on adhesion. With the guest in the lowest form that counted on either face, r²SCAN (in some cases r²SCAN+rVV10) had the right sign in 12 of 13 cases where it lowers a measured adhesion, and in 6 of 11 where it raises one (3 of 11 before we found values on oxides' faces unsound, and stopped counting them). With the guest kept on the wire's face those were 9 of 13 and 9 of 11. Most of the measurements are loose, and a bare face can be far more reactive than a real one.", "doubts": ["Some of these results are doubtful; see the notes after them."], "with_the_guest_on_the_face_of_the_wire": {"form": "in place of Rh, in the outermost plane of the face of Rh", "r²SCAN": {"site_without_the_guest": {"neighbours": "9 Rh at a mean 2.68 Å"}, "guest_to_neighbours_A": {"Rh": [2.65, 2.66, 2.66, 2.7, 2.7, 2.7, 2.7, 2.7, 2.7]}, "largest_move_of_the_host_A": 0.03, "guest_Bader_charge_e": 0.29, "change_in_work_function_eV": -0.05, "segregation_energy_eV": -1.03}, "change_in_work_of_separation_eV_per_guest": {"r²SCAN": -0.8, "PBEsol": -0.9, "RPBE": -0.74}, "at_this_coverage": {"r²SCAN": {"J_m2": -0.13, "percent_of_the_clean_work": -6.0}}, "agreement": "The methods agree on the sign. In r²SCAN, PBEsol and RPBE it lowers the work of separation of the interface. They span 0.16 eV, or 18% of the largest."}, "with_the_guest_on_the_face_of_the_other_material": {"form": "added, 1.3 Å beyond the outermost plane of the face of TiN", "r²SCAN": {"guest_to_neighbours_A": {"N": [2.05, 2.05, 2.06]}, "largest_move_of_the_host_A": 0.17, "guest_Bader_charge_e": 1.24, "change_in_work_function_eV": -0.95, "segregation_energy_eV": -0.59}, "change_in_work_of_separation_eV_per_guest": {"r²SCAN": -0.36, "PBEsol": -0.85, "RPBE": -0.34}, "at_this_coverage": {"r²SCAN": {"J_m2": -0.06, "percent_of_the_clean_work": -2.7}}, "agreement": "The methods agree on the sign. In r²SCAN, PBEsol and RPBE it lowers the work of this parting, which isn't the easiest. They span 0.51 eV, or 60% of the largest."}, "notes_on_the_results": {"doubts": ["In r²SCAN, on the faces, the cell without the guest is magnetic, which may be an artefact."]}}, "structure": {"about": "The lowest form at the interface, relaxed in r²SCAN, in Å, from the guest outwards. The interface is normal to z.", "cell": [[10.749, 0.0, 0.0], [-5.375, 9.309, 0.0], [-5.375, 3.103, 21.653]], "atoms": "Ge 0.00 0.00 0.00; Rh 1.31 -0.83 2.13; Rh -1.38 -0.72 2.13; Rh 0.07 1.55 2.14; Rh -1.33 2.29 -0.05; Rh -1.32 -2.30 -0.05; Rh 2.65 0.00 -0.05; Rh 1.35 2.35 -0.05; Rh -2.71 -0.01 -0.05; Rh 1.36 -2.35 -0.05; Rh 1.34 0.77 -2.24; Rh -1.34 0.77 -2.24; Rh 0.00 -1.55 -2.24; Rh 2.68 1.62 2.18; Rh -2.74 1.51 2.18; Rh 0.07 -3.13 2.19; Rh -0.01 3.09 -2.25; Rh -2.68 -1.55 -2.25; Rh 2.68 -1.54 -2.25; N -1.64 0.47 3.89; N 1.24 1.18 3.89; N 0.41 -1.66 3.89; Rh -1.26 3.82 2.11; Rh -2.67 -3.00 2.11; Rh 3.94 -0.82 2.11; Rh 3.99 2.35 -0.05; Rh -4.03 2.28 -0.05; Rh 0.04 -4.64 -0.05; Rh 4.03 -2.33 -0.07; Rh -2.69 3.09 -2.26; Rh 2.69 3.10 -2.25; Rh 4.02 0.78 -2.26; Rh -4.03 0.78 -2.25; Rh -1.33 -3.88 -2.26; Rh 1.34 -3.89 -2.25; Rh 1.41 3.95 2.11; Rh -4.13 -0.75 2.11; Rh 2.71 -3.20 2.12; Rh 0.00 1.55 -4.45; Rh 1.34 -0.77 -4.45; Rh -1.34 -0.78 -4.45; Ti -0.40 1.66 4.95; Ti -1.24 -1.19 4.95; Ti 1.65 -0.49 4.95; N -0.85 3.35 4.02; N -2.47 -2.41 4.02; N 3.33 -0.94 4.02; Rh -2.66 4.62 -0.07; Rh -2.67 -4.62 -0.07; Rh 5.34 -0.01 -0.07; Rh -2.69 1.55 -4.46; Rh 2.68 1.55 -4.46; Rh 0.00 -3.10 -4.46; Rh -3.97 3.77 2.11; N -3.67 2.63 3.90; Ti 2.47 2.34 4.95; Ti -3.26 0.97 4.95; Ti 0.79 -3.31 4.95; Rh 5.38 -1.55 -2.26; N 2.02 4.02 4.02; N -4.49 -0.27 4.02; Rh 4.02 -3.89 -2.26; N 2.47 -3.76 4.02; Rh 1.34 3.88 -4.44; Rh -4.03 -0.78 -4.44; Rh 2.69 -3.10 -4.44; Rh -1.34 3.88 -4.45; Rh -2.69 -3.10 -4.45; Rh 4.03 -0.78 -4.45; Rh -5.49 1.55 2.11; N 0.00 0.00 6.28; Rh 5.38 -3.11 2.08; Rh -5.37 3.10 -2.24; Rh 0.00 0.00 -6.62; Ti 0.39 4.52 4.95; Ti -4.11 -1.93 4.95; Ti 3.72 -2.60 4.95; Ti -2.50 3.87 4.91; N -2.06 2.14 6.28; N 2.89 0.71 6.27; N -0.82 -2.86 6.27; N 0.83 2.85 6.29; N -2.88 -0.72 6.29; N 2.06 -2.14 6.29; Rh 6.71 -2.32 -0.07; Rh 5.38 -4.65 -0.07; Rh -5.37 1.54 -4.44; Rh -4.03 3.88 -4.44; Rh 1.33 2.30 -6.65; Rh -2.66 -0.01 -6.65; Rh 1.33 -2.30 -6.65; Rh -1.36 2.33 -6.65; Rh 2.70 0.01 -6.64; Rh -1.34 -2.35 -6.65; N 5.38 -3.11 4.07; Rh 5.38 -3.10 -4.45; Ti -1.64 0.46 7.51; Ti 1.23 1.19 7.51; Ti 0.42 -1.66 7.51; Ti -5.37 3.10 4.82; Ti -6.15 0.23 4.91; N -6.63 1.86 3.90; Rh -6.66 3.98 2.11; Rh 6.73 -3.89 -2.26; Rh -4.03 2.33 -6.62; Rh 4.03 2.32 -6.62; Rh -0.01 -4.66 -6.62; N -4.96 1.44 6.24; Rh 4.04 -2.29 -6.65; N -1.24 5.01 6.31; N -3.72 -3.59 6.31; N 4.97 -1.43 6.31; Ti -0.85 3.32 7.48; Ti -2.45 -2.40 7.48; Ti 3.31 -0.93 7.48; N -5.82 4.81 3.90; Rh 2.67 -4.63 -6.63; Rh 5.41 0.00 -6.63; N -4.14 4.29 6.24; Ti -3.73 2.64 7.45; Ti -4.52 -0.22 7.48; N -0.41 1.66 8.72; N -1.23 -1.19 8.72; N 1.65 -0.48 8.72; Rh -6.72 3.88 -4.44; Rh -1.30 0.83 -8.83; Rh 1.37 0.71 -8.83; Rh -0.07 -1.55 -8.83; N -3.31 0.96 8.68; N 2.49 2.38 8.68; N 0.82 -3.35 8.68; Rh -0.06 3.13 -8.88; Rh -2.68 -1.62 -8.88; Rh 2.74 -1.52 -8.88; Rh -3.94 0.81 -8.81; Rh 2.68 3.00 -8.81; Rh 1.27 -3.82 -8.81; Ti 5.38 -3.11 7.48; Rh 5.34 -4.67 -6.65; Ti -2.92 5.50 7.48; Rh -2.71 3.20 -8.81; Rh 4.13 0.74 -8.81; Rh -1.41 -3.95 -8.81; Rh 6.75 -2.36 -6.65; N 0.41 4.53 8.65; N -4.13 -1.91 8.65; N 3.72 -2.62 8.65; N -2.49 3.81 8.67; N -7.02 3.57 6.24; Ti -6.60 1.91 7.45; Ti 0.00 0.00 10.15; Ti -7.48 5.21 4.91; Rh 3.98 -3.78 -8.81; Ti -2.11 2.13 10.00; Ti 2.91 0.76 10.00; Ti -0.79 -2.90 10.00; Ti 0.78 2.87 10.05; Ti -2.88 -0.77 10.05; Ti 2.10 -2.11 10.05; Rh 5.49 -1.56 -8.81; Ti -5.79 4.75 7.45; N -6.20 0.25 8.67; N -5.37 3.10 8.68; N -0.42 1.66 -10.58; N -1.23 -1.20 -10.58; N 1.65 -0.47 -10.58; Rh -5.37 3.10 -8.78; N -3.32 0.94 -10.71; N 2.48 2.40 -10.71; N 0.85 -3.35 -10.71; Ti -4.97 1.43 10.00; Ti -1.26 5.02 10.01; Rh 8.05 -4.70 -6.63; N 3.67 -2.64 -10.59; N 4.49 0.26 -10.71; Ti -4.13 4.28 10.00; Ti -5.76 -1.42 10.01; Rh 6.66 -3.98 -8.81; Ti -8.68 4.03 7.48; N 2.90 -5.56 -10.71; N -5.37 3.10 -10.76; N -7.43 5.24 8.67; N 6.64 -1.86 -10.59; Ti -7.02 3.58 10.00; N 5.82 -4.82 -10.59; N 8.74 -4.02 -10.71; Ti -9.09 5.70 10.01"}, "run_times": ["relaxations with the learned potential PET-MAD, which propose the guest's sites, 3 runs (108 to 187 atoms): 126 to 212 s each on 16 vCPUs (AMD EPYC, Intel Xeon).", "r²SCAN relaxation in our DFT code, 3 runs (108 to 109 atoms): 114 to 351 s each on 8 vCPUs (AMD EPYC, Intel Xeon).", "r²SCAN single point, with a search for lower electronic states, in our DFT code, 3 runs (108 to 187 atoms): 35 to 181 s each on one H200.", "r²SCAN single point, with a search for lower electronic states, in our DFT code (108 atoms): 447 s on 16 vCPUs (Intel Xeon).", "PBEsol stresses of the perfect crystal, for its lattice, in our DFT code (1 atoms): 6 s on 16 vCPUs (AMD EPYC).", "PBEsol single point, with a search for lower electronic states, in our DFT code (108 atoms): 206 s on 16 vCPUs (AMD EPYC 9755).", "PBEsol single point, with a search for lower electronic states, in our DFT code, 5 runs (108 to 188 atoms): 25 to 73 s each on one H100.", "RPBE stresses of the perfect crystal, for its lattice, in our DFT code (1 atoms): 5 s on 16 vCPUs (AMD EPYC).", "RPBE single point, with a search for lower electronic states, in our DFT code (108 atoms): 298 s on 16 vCPUs (AMD EPYC 9755).", "RPBE single point, with a search for lower electronic states, in our DFT code, 3 runs (108 to 187 atoms): 24 to 78 s each on one H200.", "r²SCAN relaxation in our DFT code, 2 runs (187 atoms): 14 to 25 s each on one H200.", "r²SCAN relaxation in our DFT code, 8 runs (187 atoms): 208 to 1,559 s each on 16 vCPUs (AMD EPYC, AMD EPYC 9755, Intel Xeon).", "r²SCAN single point, with a search for lower electronic states, in our DFT code, 9 runs (187 to 188 atoms): 86 to 174 s each on one H100.", "PBEsol single point, with a search for lower electronic states, in our DFT code, 2 runs (187 atoms): 34 to 75 s each on one H200.", "RPBE single point, with a search for lower electronic states, in our DFT code, 4 runs (187 to 188 atoms): 38 to 82 s each on one H100.", "r²SCAN relaxation in our DFT code, 5 runs (187 to 188 atoms): 19 to 31 s each on one H100."]}